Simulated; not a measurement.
{"formula": "CsAlSiO4", "space_group": "Pna2_1", "property": "Seebeck coefficient against doping and temperature", "of": {"carriers": "electrons"}, "method": {"name": "Boltzmann equation at a constant relaxation time, on HSE06's bands with spin–orbit coupling, as our own script fitted them to its levels and r²SCAN's", "program": "The DFT code and BoltzTraP2 26.3.1", "known_error": "In our only tests with gaps over 1 eV in r²SCAN, on three oxides and TiCoSb, whose gaps reach 2.2 eV, it fell short of all 14 measured coefficients, typically by a third. Our checks add no k-points between the lines that a note describes, so a value can occasionally be off by several times what they show, above all where many bands cross near an edge, as in a supercell."}, "notes": ["Each mass is that of one parabolic band with as many electrons and the same conductivity or Seebeck coefficient.", "The values without an axis are for grains of all orientations side by side.", "While one sign of carrier conducts, the coefficient depends on how the relaxation time changes with energy, and not on its length. The second set of values has scattering in proportion to the density of states, which in doped crystals missed measurements by more, nearly always falling short, and sometimes had the wrong sign.", "The highest power factor is sought among the dopings of 10¹⁷ to 10²¹ per cm³ that give the coefficient the carriers' own sign, and leave the Fermi level within 0.5 eV of the gap.", "Doping only moves the Fermi level in the static crystal's bands, which is crude at 10²¹ per cm³. Phonon drag and polarons are left out, and whether the crystal can be so doped or so heated isn't calculated.", "The remaining notes are on the crystal's structure and ground state.", "The gap in r²SCAN is typically 20 to 30% too narrow, by our tests."], "structure": {"cell": {"a": 8.938, "b": 9.445, "c": 5.435}, "sites": [["Cs", "4a", 0.0007, 0.2017, 0], ["Al", "4a", 0.1833, 0.5842, -0.0087], ["Si", "4a", 0.19, 0.4154, 0.491], ["O", "4a", 0.0099, 0.4116, 0.4908], ["O", "4a", 0.2483, 1.0132, 0.7661], ["O", "4a", 0.2474, 0.7563, 0.9552], ["O", "4a", 0.2481, 0.9808, 0.2486]], "relaxed_in": "r²SCAN", "starting_structure": "a measured one from the Crystallography Open Database"}, "values": {"net_doping_per_cm3": [1e+18, 1e+19, 1e+20, 1e+21], "seebeck_coefficient_microvolt_per_K": {"300 K": [-379, -192, -59, null], "600 K": [-472, -278, -110, null], "900 K": [-527, -330, -150, null]}, "seebeck_coefficient_with_scattering_by_density_of_states_microvolt_per_K": {"300 K": [-333, -149, -37, null], "600 K": [-424, -231, -75, null], "900 K": [-476, -281, -108, null]}, "seebeck_coefficient_by_axis_microvolt_per_K": {"a": {"300 K": [-380, -193, -59, null], "600 K": [-473, -278, -109, null], "900 K": [-526, -330, -149, null]}, "b": {"300 K": [-379, null, -59, null], "600 K": [-472, -278, -110, null], "900 K": [-527, -330, -150, null]}, "c": {"300 K": [-379, -191, -59, null], "600 K": [-472, -278, -110, null], "900 K": [-527, -330, -151, null]}}, "conductivity_over_relaxation_time_1e18_per_ohm_m_s": {"300 K": [0.066, 0.65, 6.2, null], "600 K": [0.064, 0.64, 6.1, null], "900 K": [0.062, 0.62, 6.0, null]}, "conductivity_over_relaxation_time_by_axis_1e18_per_ohm_m_s": {"a": {"300 K": [0.064, 0.63, 6.1, null], "600 K": [0.062, 0.62, 5.9, null], "900 K": [0.06, 0.6, 5.8, null]}, "b": {"300 K": [0.068, null, 6.4, null], "600 K": [0.066, 0.66, 6.3, null], "900 K": [0.064, 0.64, 6.2, null]}, "c": {"300 K": [0.067, 0.66, 6.2, null], "600 K": [0.064, 0.63, 6.1, null], "900 K": [0.062, 0.62, 6.0, null]}}, "fermi_level_above_the_conduction_band_bottom_eV": {"300 K": [-0.05, 0.02, 0.18, null], "600 K": [-0.15, -0.03, 0.17, null], "900 K": [-0.28, -0.1, 0.14, null]}, "conductivity_mass_in_electron_masses": {"300 K": [0.43, 0.43, 0.45, null], "600 K": [0.44, 0.44, 0.46, null], "900 K": [0.45, 0.46, 0.47, null]}, "seebeck_mass_in_electron_masses": {"300 K": [0.41, 0.42, 0.43, null], "600 K": [0.42, 0.43, 0.43, null], "900 K": [0.43, 0.43, 0.44, null]}, "highest_power_factor_over_relaxation_time_1e10_W_per_m_K2_s": {"300 K": 2.7, "600 K": 7.5, "900 K": 14}, "doping_at_that_power_factor_per_cm3": {"300 K": 3e+19, "600 K": 7e+19, "900 K": 1e+20}, "seebeck_coefficient_at_that_power_factor_microvolt_per_K": {"300 K": -124, "600 K": -133, "900 K": -132}, "gap_of_these_bands_eV": 6.4}, "ground_state": {"method": "r²SCAN", "program": "dft", "energy_above_hull_meV_per_atom": 0, "magnetic_order": "none"}, "notes_on_the_results": {"notes": ["The bands are r²SCAN's, corrected by a fit to HSE06's own levels at 36 k-points. Near the edges the fit misses a point that is left out of it by about 4 meV, on average.", "The bands have a gap of 6.40 eV, against a gap of 5.38 eV in r²SCAN with spin–orbit coupling.", "Within 0.3 eV of their bottom, the conduction bands have minima at Γ (one valley).", "The sums count the calculated bands' states within 1.2 eV of the band edges, with BoltzTraP2's limit on the Fermi function's argument (fd._FD_XMAX) set to 60. For the second set, our script finds the mean squared velocity at each energy in bins of 0.005 meV, on up to eight randomly shifted k-meshes.", "BoltzTraP2 interpolated the bands from 302 k-points that symmetry leaves distinct, and misses further points near the edges by about 1 meV. The crystal's lattice planes lie up to 9.4 Å apart, so each k-point near a band edge was put on a line of 12 across the zone, at right angles to those planes. As a check, the sums were repeated with lines of half as many, and with a Fourier series that is smoother from one line to the next, each time with other random shifts. That changes the given tables of Seebeck coefficients and conductivities by 5% or less, with a coefficient's size taken as at least 86 μV/K and at most 500. Any that it changes by over 5%, or doesn't give, is null, as is an axis's coefficient wherever its conductivity is. So is any mass or power factor that rests on one, or itself changes by over 10%, or whose best doping isn't settled.", "A Seebeck coefficient is also null where the Fermi level would lie over 0.5 eV beyond the gap, which wasn't calculated."]}, "run_times": {"this_property": ["r²SCAN+SOC single point with band energies, 4 runs (28 atoms, 24 k-points): from 27 s (bands at 6 k-points) to 1.9 min (bands at 85 k-points) on 16 vCPUs (AMD EPYC), summing to 4.1 min.", "Gaussian-process model of a hybrid's correction to the bands, 3 runs: 2 s each on 4 vCPUs (AMD EPYC), summing to 6 s.", "HSE06+SOC single point with band energies, 3 runs (28 atoms, 12 k-points, light settings): from 1.7 min to 3.0 min (both of those: bands at 9 k-points) on 32 vCPUs (AMD EPYC), summing to 7.0 min.", "r²SCAN+SOC single point with band energies, 3 runs (28 atoms, 24 k-points, bands at 66 k-points): 3.4 to 4.2 min each on 16 vCPUs (Intel Xeon), summing to 11 min.", "BoltzTraP2, band interpolation and Boltzmann transport, 3 runs (28 atoms, 28 bands): from 64 s to 74 s (both of those: 302 irreducible k-points) on 4 vCPUs (AMD EPYC), summing to 3.5 min.", "BoltzTraP2, band interpolation and search for valleys (28 atoms, 28 bands, 110 irreducible k-points): 7 s on 4 vCPUs (AMD EPYC).", "Together these used 8.0 vCPU-hours."]}}